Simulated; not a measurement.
{"step": "Ir(C2H4)2* → Ir(C2H4)* + C2H4*", "face": "Ir(211)", "about": "Part of a network of reactions for the thermal atomic layer deposition of Ir on itself. The slab was cut from the crystal at rev-vdW-DF2's lattice (a = 3.859 Å), and is 8.5 Å thick, with its lowest 50% of atoms held. It has (111) terraces three atoms wide, between (100) steps. In rev-vdW-DF2's tests of this slab with Cl, CO and an adatom, a finer k-mesh than the energies' moved an energy of adsorption by up to 0.008 eV (0.4%), a wider cell (where the site was the same) by 0.009 eV (0.5%), and more held layers by 0.02 eV (1.2%), where the percentages are of those energies' mean size.", "method": "Plane-wave PAW DFT in our DFT code. rev-vdW-DF2 made the structures and vibrations, from starts that learned potentials proposed, and r²SCAN+rVV10, optB88-vdW and RPBE are single points on those structures. optB88-vdW is close kin to rev-vdW-DF2, so their agreement shows little, and RPBE has no dispersion, so it binds large fragments too weakly. A star marks what is adsorbed. Each fragment is alone in its cell on a clean face, where a film that grows is crowded and rough. Energies are electronic, with no zero-point energy unless they say so. The slab is Ir72, with its lowest 36 atoms held, in a cell of 1.09 nm² by 25 Å, with a dipole correction. Its k-mesh is 2×2 shifted for structures and 3×3 shifted for energies, which are extrapolated from a Gaussian smearing of 0.2 eV. Each energy had a search for lower electronic states. rev-vdW-DF2's also tested for a magnet, and the other methods have spin only where it found one. Wavenumbers are with the slab held still, so by the reduced mass the stretch of a bond to one of its atoms is too low, by up to about half where that atom is much the lighter. Reactants and products are each at their lowest found, and apart, from runs that aren't among those timed here. Atoms count as bonded within 1.22 times the sum of their covalent radii plus 0.1 Å, and hollows of different stacking aren't told apart.", "search": "The learned potential PET-MAD began 32 scans, and refined the lowest, which it also tried at 24 other places. Another learned potential climbed from 32 copies of the lowest tops. DFT tried 2 of the lowest paths, and a lower one may exist. Moves between sites and conformers are taken to be faster than the step. One calculator jumped between all these structures, which is the likely cause of any warning on its trajectory's energy.", "known_errors": ["Against 15 barriers of small molecules on Ru, Rh, Ir and NiAl, derived from measurements (three are those of functionals that match molecular beams, one of them RPBE), the mean absolute error was 0.41 eV (46% of the mean size) in rev-vdW-DF2, 0.50 (55%) in r²SCAN+rVV10, 0.35 (39%) in optB88-vdW and 0.16 (18%) in RPBE. On average rev-vdW-DF2 put the 7 from the gas 0.56 eV (77%) too low, the 5 splittings on the surface 0.29 eV (31%) too low and the 3 recombinations 0.28 eV (22%) too high. In rev-vdW-DF2, 29 differences between them of over 0.2 eV (0.87 on average) were 58% off, and 86% had the right sign. So rev-vdW-DF2 missed our pass mark (0.2 eV and 25%, with differences under 50% off and 85% right in sign). RPBE met it. Trends between faces are barely tested. No measured case had a halogen, a precursor or a large ligand, or was on Mo or a silicide.", "In all 26 whole reactions that were checked against tabulated enthalpies (of metal halides, carbonyls and RuO₄), all four methods put the way from the gaseous precursor to the film too far uphill, by a mean 1.6 to 1.9 eV a molecule (47% to 57% of the mean size). Their spread doesn't show this error, and how it's shared among the steps is unknown.", "A random 162 steps were searched again on PET-MAD alone, about three times as hard and from another seed. In rev-vdW-DF2 its top was over 0.1 eV lower (about 14% of a typical barrier) in 24, and that much higher in 11. Only 10 of the lower ones were converged saddles that lead to the products, and those were at most 0.5 eV lower.", "As a test of the program alone, VASP made r²SCAN+rVV10 single points on the same structures for 1099 steps of smaller fragments without spin. Its barriers differed from our DFT code's by a mean 0.004 eV (0.6% of their mean size), and by at most 0.03."], "outcome": "The top is a saddle that was converged on DFT's forces, with a negative curvature along its mode. DFT relaxations from its two sides gave the structures before and after it. Those could stop at 0.05 eV/Å, so either may be a shelf and no true minimum.", "top_above_the_reactants_eV": {"rev-vdW-DF2": 0.13, "r²SCAN+rVV10": 0.11, "optB88-vdW": 0.15, "RPBE": 0.13, "range": "0.04 eV, 31% of their mean size (0.04 eV without RPBE)"}, "reaction_energy_eV": {"rev-vdW-DF2": -0.76, "r²SCAN+rVV10": -0.77, "optB88-vdW": -0.78, "RPBE": -0.96, "range": "0.20 eV, 24% of their mean size (0.02 eV without RPBE)", "signs": "agree"}, "rates": {"about": "By transition-state theory, at kT/h over the highest in free energy of the top and the two sides, with no tunnelling, diffusion or count of equivalent paths. Where two fragments meet, a constant is per site, and is to be multiplied by both coverages. The adsorbate's atoms vibrate harmonically on a rigid slab, with imaginary modes and those under 50 cm⁻¹ raised to that, which understates the entropy of what is loosely bound.", "°C": [200, 300, 400], "forward": {"rev-vdW-DF2_zero_point_change_to_the_top_eV": -0.01, "rev-vdW-DF2_prefactor_over_the_top_at_300_°C_per_s": "3.4e+12", "log10_rate_constant_per_s": {"rev-vdW-DF2": [11.2, 11.5, 11.7], "r²SCAN+rVV10": [11.4, 11.7, 11.8], "optB88-vdW": [11.0, 11.3, 11.5], "RPBE": [11.2, 11.5, 11.7], "range": [0.4, 0.4, 0.3], "range_without_RPBE": [0.4, 0.4, 0.3]}}, "backward": {"rev-vdW-DF2_zero_point_change_to_the_top_eV": -0.04, "rev-vdW-DF2_prefactor_over_the_top_at_300_°C_per_s": "1.5e+12", "log10_rate_constant_per_s": {"rev-vdW-DF2": [3.1, 4.7, 5.8], "r²SCAN+rVV10": [3.3, 4.8, 5.9], "optB88-vdW": [2.7, 4.3, 5.5], "RPBE": [1.0, 3.0, 4.3], "range": [2.3, 1.8, 1.6], "range_without_RPBE": [0.6, 0.5, 0.4]}}}, "in_rev-vdW-DF2": {"apart": {"Ir(C2H4)2*": "Ir to 5 Ir; C to 2 Ir; H to 1 Ir", "Ir(C2H4)*": "Ir to 5 Ir", "C2H4*": "C to 1 Ir (×2)"}, "along_the_path": {"before": {"eV_against_the_top_on_the_structures_mesh": -0.12, "parting_Ir1–C8_Å": 2.15, "bonded": "Ir to 5 Ir; C to 2 Ir; H to 1 Ir"}, "top": {"eV_against_the_top_on_the_structures_mesh": 0.0, "parting_Ir1–C8_Å": 2.31, "bonded": "Ir to 5 Ir; C to 1 Ir; C to 2 Ir; H to 1 Ir"}, "after": {"eV_against_the_top_on_the_structures_mesh": -0.17, "parting_Ir1–C8_Å": 2.85, "bonded": "Ir to 5 Ir; C to 1 Ir; C to 2 Ir; H to 1 Ir"}}, "at_the_top": {"bonds_to_the_slab_Å": {"Ir1–Ir(s)": [2.61, 2.65, 2.68, 2.72, 2.73], "C8–Ir(s)": [2.45], "C11–Ir(s)": [2.11, 2.37], "H13–Ir(s)": [1.91]}, "own_bonds_Å": {"Ir1–C2": 2.19, "Ir1–C5": 2.15, "C2–C5": 1.42, "Ir1–C8": 2.31, "C8–C11": 1.48, "C11–H13": 1.18}, "bader_charge_e": -0.03, "bader_charges_e": {"Ir1": 0.2, "C2": -0.1, "C5": -0.1, "C8": -0.13, "C11": -0.21}, "work_function_eV": {"clean": 5.53, "with_it": 4.65}, "d_band_centre_of_the_bonded_atoms_when_clean_eV": -2.07, "largest_move_of_a_slab_atom_Å": 0.1, "wavenumbers_cm-1": "138i 70 87 92 117 129 138 171 213 337 374 457 467 600 703 719 798 867 887 934 938 959 1045 1144 1160 1178 1185 1333 1366 1415 1470 2179 2932 3005 3007 3028 3051 3076 3096", "structure_Å": "Ir1 0.00 0.00 0.85; C2 -1.28 0.81 2.43; H3 -2.00 1.52 2.02; H4 -1.72 0.01 3.05; C5 0.07 1.20 2.63; H6 0.38 2.22 2.37; H7 0.68 0.72 3.40; C8 0.63 -1.76 2.20; H9 1.63 -1.29 2.23; H10 0.01 -1.57 3.08; C11 0.66 -3.20 1.82; H12 0.03 -3.87 2.42; H13 1.75 -3.63 1.83; Ir(s) 1.10 -0.78 -1.39; Ir(s) -1.04 0.99 -1.37; Ir(s) 1.41 1.79 -0.64; Ir(s) -2.46 -0.83 0.02; Ir(s) -0.36 -2.55 0.09; Ir(s) 1.78 -4.29 0.04"}}, "run_times": ["a search for a fragment's poses with the learned potential PET-MAD (85 atoms): 783 s on 16 vCPUs (AMD EPYC).", "a search for a step's saddles with the learned potential PET-MAD (85 atoms): 1,026 s on 16 vCPUs (AMD EPYC).", "rev-vdW-DF2 search for a saddle and its ends in our DFT code, with the learned potential PET-MAD choosing the steps, 2 runs (85 atoms): 750 to 1,045 s each on 16 vCPUs (AMD EPYC).", "rev-vdW-DF2 relaxation of a slab in our DFT code (72 atoms): 37 s on 16 vCPUs (AMD EPYC).", "rev-vdW-DF2 single point on a slab in our DFT code, with a search for lower electronic states, 3 runs (72 to 85 atoms): 23 to 319 s each on 16 vCPUs (AMD EPYC).", "r²SCAN+rVV10 single point on a slab in our DFT code, with a search for lower electronic states, 2 runs (72 to 85 atoms): 120 to 203 s each on 16 vCPUs (AMD EPYC).", "optB88-vdW single point on a slab in our DFT code, with a search for lower electronic states, 2 runs (72 to 85 atoms): 48 to 196 s each on 16 vCPUs (AMD EPYC, Intel Xeon).", "RPBE single point on a slab in our DFT code, with a search for lower electronic states, 2 runs (72 to 85 atoms): 37 to 55 s each on 16 vCPUs (AMD EPYC).", "searches for saddles and their ends with a learned potential, and not DFT (85 atoms): 32 s on one shared H100.", "rev-vdW-DF2 force constants of an adsorbate by finite differences in our DFT code, 3 runs (85 atoms): 804 to 1,460 s each on 16 vCPUs (AMD EPYC, Intel Xeon)."]}